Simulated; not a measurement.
{"formula": "YRhPdGe2", "space_group": "P4/nmm", "property": "band gap", "method": {"name": "HSE06, without phonons or spin–orbit coupling", "program": "dft", "known_error": "In our tests HSE06 closed several narrow gaps, of up to 0.3 eV, and an optical one of 0.75 eV. A zero can also be false where the real crystal has a lower symmetry."}, "structure": {"origin_choice": 2, "cell": {"a": 4.129, "c": 10.487}, "sites": [["Y", "2c", 0.25, 0.25, 0.2461], ["Rh", "2a", 0.75, 0.25, 0], ["Pd", "2c", 0.25, 0.25, 0.641], ["Ge", "2b", 0.75, 0.25, 0.5], ["Ge", "2c", 0.25, 0.25, 0.8733]], "relaxed_in": "r²SCAN", "starting_structure": "a guess, made by putting other elements into another crystal's structure, and relaxing or resizing it with learned potentials"}, "values": {"band_gap_eV": 0.0}, "ground_state": {"method": "r²SCAN", "program": "dft", "energy_above_hull_meV_per_atom": 24, "band_gap_eV": 0.0, "magnetic_order": "none"}, "run_times": {"this_property": ["HSE06 single point with band energies (10 atoms, 147 k-points, bands at 11 k-points): 30 s on 16 vCPUs (AMD EPYC)."]}}